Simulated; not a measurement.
{"formula": "CaAl2Si2", "space_group": "P-3m1", "property": "orbital make-up of the electronic states", "method": {"name": "r²SCAN, with Löwdin's projections of the states", "program": "our DFT code", "known_error": "In our tests on 61 crystals, our DFT code and VASP agreed within 0.05 eV on a centre and 1 point on a share nine times in ten, but another choice of orbitals often changes a share by 10 to 60% of itself, and typically moves a centre by 0.1 eV, or by 0.3 for an early metal's d and 0.7 for a metal's p."}, "notes": ["Our DFT code projects the states on free atoms' orbitals, made orthogonal by Löwdin's method, and our own script averages over energy, so counts and shares are approximate.", "A shell's centre is the mean energy of the middle 80% of its filled states, over all its element's atoms, and its marks are the means around their 10% and 90% points. Its count includes its share of the bonds, so a formally empty shell has one too.", "Energies are from the Fermi level, and states are counted down to −17 eV. A shell may have gaps between its marks, so its centre is a mean and needn't be a level. Weight in a distant band can pull a mark far out, and the centre too.", "Densities of states are of both spins, and are converged to about 5%, except beside narrow peaks and in dips. Those at the Fermi level are averaged over about 0.1 eV, so beside a steep edge they take in its tail.", "The rest of the states lies in shells that aren't named, such as most elements' outer s, or in no orbital, as between the atoms. Most metals' empty p shells aren't projected on, so their neighbours' counts and shares take in part of that weight.", "The empty d shell of Ca is projected on for the shares, and not for the counts.", "The d shell of Ca is wide enough to take in part of the neighbours' states, so its weight at the Fermi level can be too high."], "values": {"filled_shells": {"Al 3p": {"electrons_per_atom": 2.0, "centre_eV": -4.57, "lower_mark_eV": -9.1, "upper_mark_eV": -1.6}, "Si 3p": {"electrons_per_atom": 3.5, "centre_eV": -2.74, "lower_mark_eV": -5.5, "upper_mark_eV": -0.9}}, "states_at_the_fermi_level_per_eV_per_atom": 0.091, "mean_states_per_eV_per_atom_in_ranges_from_the_fermi_level": {"−1.5 to 0 eV": 0.33, "−0.3 to 0 eV": 0.08, "0 to 0.3 eV": 0.082, "0 to 1.5 eV": 0.24}, "shares_at_the_fermi_level_percent": {"Si 3p": 43, "Ca 3d": 17, "Al 3p": 15, "the rest": 25}, "states_at_the_fermi_level_per_eV_per_atom_of_its_element": {"Ca 3d": 0.077, "Al 3p": 0.035, "Si 3p": 0.097}}, "structure": {"cell": {"a": 4.139, "c": 7.102}, "sites": [["Ca", "1a", 0, 0, 0], ["Al", "2d", "1/3", "2/3", 0.3712], ["Si", "2d", "1/3", "2/3", 0.7346]], "relaxed_in": "r²SCAN", "starting_structure": "a measured one from the Crystallography Open Database"}, "ground_state": {"method": "r²SCAN", "program": "our DFT code", "energy_above_hull_meV_per_atom": 0, "magnetic_order": "none"}, "notes_on_the_results": {"notes": ["Within 1.5 eV of the Fermi level the density of states, per eV and atom and averaged over about 0.1 eV, is highest (0.74) at −1.35 eV. Within 1.5 eV of the Fermi level it is lowest (0.068) at −0.05 eV."]}, "run_times": {"this_property": ["Our DFT code, r²SCAN single point with density of states, 2 runs (5 atoms, 500 k-points, 3,240-point k-mesh for the density of states): 11 s each on 4 vCPUs (AMD EPYC).", "Of these, the runs added for the analysis of the shells used 44 vCPU-seconds.", "Of these, the runs added for the analysis of the Fermi level used 44 vCPU-seconds."]}}